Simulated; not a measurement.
{"formula": "SrCoRuP2", "space_group": "I-4m2", "property": "electric field gradients and quadrupole couplings", "method": {"name": "r²SCAN", "program": "dft", "known_error": "In our tests on 74 crystals, 83 quadrupole couplings of various elements lay typically 10% from the measured ones, and within 25% four times in five, though small ones can be far off."}, "notes": ["The gradients are for atoms at rest. Vzz is the tensor's principal value of largest size. A coupling is the size of eQVzz/h, for the isotope's tabulated quadrupole moment Q (Stone, IAEA, INDC(NDS)-0833, 2021).", "The remaining notes are on the crystal's structure and ground state.", "r²SCAN puts the magnetic metals Cr, Fe and Co too low in energy beside many of their compounds, so one that has been made can seem unstable, most of all where that element is among its competing phases."], "caution": "Some of these results are doubtful; see the notes after them.", "values": {"sites": {"Sr": {"Vzz_1e21_V_per_m2": -3.48, "asymmetry": 0.0, "isotope": "87Sr", "quadrupole_coupling_size_MHz": 25.7, "highest_NQR_line_MHz": 4.28}, "Co": {"Vzz_1e21_V_per_m2": -1.46, "asymmetry": 0.0, "Vzz_axis": "along c", "isotope": "59Co", "quadrupole_coupling_size_MHz": 14.8, "highest_NQR_line_MHz": 3.17}, "Ru": {"Vzz_1e21_V_per_m2": 2.59, "asymmetry": 0.0, "isotope": "101Ru", "quadrupole_coupling_size_MHz": 28.8, "highest_NQR_line_MHz": 8.63}, "P": {"Vzz_1e21_V_per_m2": 1.35, "asymmetry": 0.94}}}, "structure": {"cell": {"a": 3.842, "c": 11.838}, "sites": [["Sr", "2a", 0, 0, 0], ["Co", "2c", 0, 0.5, 0.25], ["Ru", "2d", 0, 0.5, 0.75], ["P", "4e", 0, 0, 0.3508]], "relaxed_in": "r²SCAN", "starting_structure": "a calculated one from the Alexandria database"}, "ground_state": {"method": "r²SCAN", "program": "dft", "energy_above_hull_meV_per_atom": 12, "magnetic_order": "none"}, "notes_on_the_results": {"notes": ["By Löwdin's projections, Co's d orbitals hold 8.01 electrons, and dxy + dx²−y² − (dxz + dyz)/2 − dz² is −0.22, with z along the axis of Vzz. These counts move charge from anions to cations, so they compare only between sites with like neighbours, and to about 0.03 electron. A positive imbalance makes Vzz more positive, but uneven p orbitals, which aren't counted, often outweigh it.", "At Sr, Ru and P, a coarser mesh of k-points may change the gradient by up to a quarter, or by 0.04 × 10²¹ V/m² where it is small.", "Where the asymmetry is near 1, Vzz's sign and axis say little."]}, "run_times": {"this_property": ["r²SCAN single point with electric field gradients, 2 runs (5 atoms): 25 s (2,304 k-points) and 42 s (4,608 k-points) on 4 vCPUs (AMD EPYC).", "r²SCAN single point (5 atoms, 972 k-points): 17 s on 4 vCPUs (AMD EPYC).", "Together these used 5.6 vCPU-minutes."]}}